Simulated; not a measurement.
{"formula": "Sr3CaPtO6", "space_group": "R-3c", "property": "Seebeck coefficient against doping and temperature", "of": {"carriers": "holes"}, "method": {"name": "Boltzmann equation at a constant relaxation time, on HSE06's bands with spin–orbit coupling, as our own script fitted them to its levels and r²SCAN's", "program": "The DFT code and BoltzTraP2 26.3.1", "known_error": "In our only tests with gaps over 1 eV in r²SCAN, on three oxides and TiCoSb, whose gaps reach 2.2 eV, it fell short of all 14 measured coefficients, typically by a third."}, "notes": ["BoltzTraP2 interpolated the bands from 102 k-points that symmetry leaves distinct, and misses further points near the edges by about 1 meV.", "Each mass is that of one parabolic band with as many holes and the same conductivity or Seebeck coefficient.", "The values without an axis are for grains of all orientations side by side.", "While one sign of carrier conducts, the coefficient depends on how the relaxation time changes with energy, and not on its length. The second set of values has scattering in proportion to the density of states, which in doped crystals missed measurements by more, nearly always falling short, and sometimes had the wrong sign.", "The highest power factor is sought among the dopings of 10¹⁷ to 10²¹ per cm³ that give the coefficient the carriers' own sign, and leave the Fermi level within 0.5 eV of the gap.", "Doping only moves the Fermi level in the static crystal's bands, which is crude at 10²¹ per cm³. Phonon drag and polarons are left out, and whether the crystal can be so doped or so heated isn't calculated.", "The remaining notes are on the crystal's structure and ground state.", "In our tests on compounds of Rh, Ir, Pd, Pt or Au with oxygen or a halogen, the gap in r²SCAN was typically 30 to 50% narrower than HSE06's, which may itself be too wide."], "caution": "Some of these results are doubtful; see the notes after them.", "structure": {"cell": {"a": 9.733, "c": 11.504}, "sites": [["Sr", "18e", 0.3652, 0, 0.25], ["Ca", "6a", 0, 0, 0.25], ["Pt", "6b", 0, 0, 0], ["O", "36f", 0.0242, 0.1802, 0.3938]], "relaxed_in": "r²SCAN", "starting_structure": "a guess, made by putting other elements into another crystal's structure, and relaxing or resizing it with learned potentials"}, "values": {"net_doping_per_cm3": [1e+18, 1e+19, 1e+20, 1e+21], "seebeck_coefficient_microvolt_per_K": {"300 K": [733, 535, 338, 149], "600 K": [779, 581, 382, 180], "900 K": [798, 600, 401, 199]}, "seebeck_coefficient_with_scattering_by_density_of_states_microvolt_per_K": {"300 K": [630, 432, 237, 75], "600 K": [732, 533, 336, 144], "900 K": [770, 572, 373, 175]}, "seebeck_coefficient_by_axis_microvolt_per_K": {"a": {"300 K": [729, 530, 334, 144], "600 K": [778, 580, 381, 180], "900 K": [800, 602, 403, 201]}, "c": {"300 K": [737, 539, 343, 154], "600 K": [780, 582, 383, 180], "900 K": [797, 598, 400, 197]}}, "conductivity_over_relaxation_time_1e18_per_ohm_m_s": {"300 K": [0.0032, 0.032, 0.31, 2.5], "600 K": [0.0018, 0.018, 0.17, 1.5], "900 K": [0.0012, 0.012, 0.12, 1.1]}, "conductivity_over_relaxation_time_by_axis_1e18_per_ohm_m_s": {"a": {"300 K": [0.0024, 0.024, 0.23, 1.8], "600 K": [0.0013, 0.013, 0.13, 1.1], "900 K": [0.0009, 0.009, 0.089, 0.81]}, "c": {"300 K": [0.0048, 0.048, 0.46, 3.8], "600 K": [0.0027, 0.027, 0.27, 2.4], "900 K": [0.0019, 0.019, 0.19, 1.7]}}, "fermi_level_below_the_valence_band_top_eV": {"300 K": [-0.16, -0.1, -0.04, 0.03], "600 K": [-0.38, -0.26, -0.14, -0.02], "900 K": [-0.62, -0.44, -0.26, -0.07]}, "conductivity_mass_in_electron_masses": {"300 K": [8.8, 8.9, 9.1, 11], "600 K": [16, 16, 16, 18], "900 K": [23, 23, 23, 26]}, "seebeck_mass_in_electron_masses": {"300 K": [6.4, 6.4, 6.4, 6.1], "600 K": [4.6, 4.6, 4.5, 4.0], "900 K": [3.5, 3.5, 3.5, 3.2]}, "highest_power_factor_over_relaxation_time_1e10_W_per_m_K2_s": {"300 K": 6.0, "600 K": 5.1, "900 K": 4.4}, "doping_at_that_power_factor_per_cm3": {"300 K": 6e+20, "600 K": 8e+20, "900 K": 1e+21}, "seebeck_coefficient_at_that_power_factor_microvolt_per_K": {"300 K": 190, "600 K": 201, "900 K": 202}, "gap_of_these_bands_eV": 4.14}, "ground_state": {"method": "r²SCAN", "program": "dft", "energy_above_hull_meV_per_atom": 0, "magnetic_order": "none"}, "notes_on_the_results": {"notes": ["The holes are so heavy that they may hop rather than move in bands, which the calculation assumes.", "The bands are r²SCAN's, corrected by a fit to HSE06's own levels at 36 k-points. Near the edges the fit misses a point that is left out of it by about 1 meV, on average.", "The bands have a gap of 4.14 eV, against a gap of 2.81 eV in r²SCAN with spin–orbit coupling.", "Within 0.3 eV of their top, the valence bands have maxima at Γ (one valley) and at the zone-boundary point k = (0.5, 0.5, 0) (one valley, 0.04 eV lower). Here k is in the reciprocal axes of the conventional cell. Valleys with a barrier of under 15 meV between them count as one."]}, "run_times": {"this_property": ["r²SCAN+SOC single point with band energies, 5 runs (22 atoms, 32 k-points): from 14 s (bands at 6 k-points) to 50 s (bands at 53 k-points) on 16 vCPUs (AMD EPYC), summing to 2.4 min.", "Gaussian-process model of a hybrid's correction to the bands, 3 runs: 1 s each on 4 vCPUs (Intel Xeon), summing to 3 s.", "HSE06+SOC single point with band energies, 5 runs (22 atoms, 3×3×3 k-mesh, bands at 6 k-points, light settings): 80 s to 2.3 min each on 32 vCPUs (AMD EPYC), summing to 8.6 min.", "BoltzTraP2, band interpolation and Boltzmann transport (22 atoms, 13 bands, 102 irreducible k-points): 4 s on 4 vCPUs (Intel Xeon).", "BoltzTraP2, band interpolation and search for valleys (22 atoms, 13 bands, 102 irreducible k-points): 2 s on 4 vCPUs (Intel Xeon).", "Together these used 5.2 vCPU-hours."]}}